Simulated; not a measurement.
{"fragment": "CuI", "formula": "CuI", "covered_by": "C2H5*, 9 in the cell, or 6.2 a nm²", "face": "θ-CuAl₂(001)", "about": "Part of a network of reactions for the thermal atomic layer deposition of CuAl2 on itself. The slab was cut from the crystal at rev-vdW-DF2's lattice (a = 6.044, c = 4.870 Å), and is 7.1 Å thick, with its lowest 55% of atoms held and Al outermost. In rev-vdW-DF2 it had the lowest surface energy of 29 endings of 9 low-index faces that aren't polar, each in its smallest cell, at chemical potentials midway between those of the film's equilibria with its two neighbouring solids. In rev-vdW-DF2's tests of this slab with Cl, CO and an adatom, a finer k-mesh than the energies' moved an energy of adsorption by up to 0.07 eV (5.8%), a wider cell (where the site was the same) by 0.02 eV (1.8%), and more held layers by 0.10 eV (8.0%), where the percentages are of those energies' mean size. The film is taken to be this form of the crystal, though it may grow in another, or be amorphous.", "method": "Plane-wave PAW DFT in our DFT code. rev-vdW-DF2 made the structures and vibrations, from starts that learned potentials proposed, and r²SCAN+rVV10, optB88-vdW and RPBE are single points on those structures. optB88-vdW is close kin to rev-vdW-DF2, so their agreement shows little. RPBE has no dispersion, so it binds large fragments too weakly, to the slab and to each other. A star marks what is adsorbed. Energies are electronic, with no zero-point energy unless they say so. PET-MAD ran with D3 dispersion. The slab is Al64Cu24, with its lowest 48 atoms held, in a cell of 1.46 nm² by 27.5 Å, with a dipole correction. Its k-mesh is 3×3 for structures and 3×3 for energies, which are extrapolated from a Gaussian smearing of 0.2 eV. Each energy had a search for lower electronic states. rev-vdW-DF2's also tested for a magnet, and the other methods have spin only where it found one. In a bond or a structure the slab's atoms are marked (s) and the layer's (l), and z is from the slab's highest atom under the layer alone. Atoms count as bonded within 1.22 times the sum of their covalent radii plus 0.1 Å, and hollows of different stacking aren't told apart. Wavenumbers are with the slab held still, so by the reduced mass the stretch of a bond to one of its atoms is too low, by up to about half where that atom is much the lighter. The layer is held still too, so the stretch of a heavy atom's bond to one of its light atoms can be several times too low. The layer's copies are spectators, and whatever the equation names is added to them. Every structure has that same count, which stay whole on the slab but are arranged anew, and its energy is taken against the layer alone, as its own search arranged it, which needn't be the lowest way. What is added can squeeze the spectators into the rest of a small cell, which can cost more than on a wide face at this coverage. Only a metal atom that is added, bare or in a complex, may bond to spectators, and not if one of its ligands is their like. Any other bond to one counts as another species, and so as another step. Whether such a layer would form, or last at a process's temperature, isn't tested here.", "the_layer_alone_in_rev-vdW-DF2": {"copies_by_their_bonds": {"C to 1 Al": 9}, "it_rebuilds_the_face": "It moves atoms of the slab by up to about 0.8 Å."}, "known_errors": ["Against 9 binding energies of H, O and small molecules on Ru, Rh and Ir, derived from measurements, the mean absolute error was 0.33 eV (29% of the mean size) in rev-vdW-DF2, 0.49 (43%) in r²SCAN+rVV10, 0.33 (29%) in optB88-vdW and 0.29 (25%) in RPBE. In rev-vdW-DF2, all of them were too strong. RPBE's error is mostly that of NH₃ and two alkanes, which it binds too weakly or not at all. In rev-vdW-DF2, 7 differences between them of over 0.2 eV (0.61 on average) were 25% off, and 100% had the right sign. So rev-vdW-DF2 missed our pass mark (0.2 eV and 25%, with differences under 50% off and 85% right in sign). Trends between faces are barely tested. No measured case had a halogen, a precursor or a large ligand, or was on Mo or a compound.", "In all 26 whole reactions that were checked against tabulated enthalpies (of metal halides, carbonyls and RuO₄), all four methods put the way from the gaseous precursor to the film too far uphill, by a mean 1.6 to 1.9 eV a molecule (47% to 57% of the mean size). Their spread doesn't show this error, and how it's shared among the steps is unknown.", "That check is of clean faces. Among spectators only two values were checked, water's binding among O on Ru and CO's barrier to burning among O on Rh (with 0.44 of a layer, against the measured 0.5), and the mean absolute error was 0.18 eV (20% of the mean size) in rev-vdW-DF2, 0.33 (37%) in r²SCAN+rVV10, 0.18 (21%) in optB88-vdW and 0.27 (30%) in RPBE. These are too few for a pass.", "A lower arrangement may exist. A fragment that is no step's reactant has seldom had such a start.", "Of 161 random states and tops on covered faces, a search twice as long from another seed found one lower by over 0.1 eV for 29 (18%), by 1.12 eV at most, and only a higher one for 25. It found one for 1 of the 2 that had none.", "In 14 random cases with no spin in the narrower cells, VASP's r²SCAN+rVV10 gave the saddles' heights over their two ends within 0.008 eV of this program's on average (1.0% of their mean size), and 0.04 eV at worst."], "search": "The learned potential PET-MAD relaxed 112 starts, and then 96 changes to the lowest. The starts brought the free molecule down onto the layer or into a hole in it, or took its poses from the clean face, so a lower form may lie behind a barrier. Some were set aside, as one of the slab's atoms left its site (5 starts); it broke up (1 start); a spectator rose out of contact with the slab (1 start). Another learned potential relaxed the lowest again. DFT relaxed 5 of the proposed structures.", "reaction": "CuI(g) → CuI*", "its_energy_eV": {"covered": {"rev-vdW-DF2": -2.55, "r²SCAN+rVV10": -2.97, "optB88-vdW": -2.54, "RPBE": -1.22, "range": "1.75 eV, 75% of their mean size (0.43 eV without RPBE)", "signs": "agree"}, "clean": {"rev-vdW-DF2": -3.19, "r²SCAN+rVV10": -3.51, "optB88-vdW": -3.18, "RPBE": -2.55}}, "rise_from_the_clean_face_eV": {"rev-vdW-DF2": 0.64, "r²SCAN+rVV10": 0.54, "optB88-vdW": 0.64, "RPBE": 1.33, "range": "0.79 eV, 100% of their mean size (0.10 eV without RPBE)", "signs": "agree"}, "entrance": "PET-MAD pressed the molecule through the layer onto the slab and lifted it off in several ways, and DFT relaxed only the highest point of the lowest one or two, with the height of its centre held and springs that keep its bonds from stretching far, which can raise it. A point whose layer then moved by over 0.8 Å is passed over, so the easiest way in may be lower. It lay 3.0 Å from the slab, and at -0.04 eV against the free molecule in rev-vdW-DF2. So no clear barrier over the gas was seen, but the potential may hide one further in. The layer moved by up to 0.6 Å in that relaxation, so a point further in may lie higher.", "in_rev-vdW-DF2": {"bonded": "Cu to 4 Al and 1 Cu", "bonded_on_the_clean_face": "Cu to 4 Al and 1 Cu; I to 1 Al", "bonds_to_the_slab_Å": {"Cu1–Cu(s)": [2.36], "Cu1–Al(s)": [2.58, 2.61, 2.62, 2.68]}, "own_bonds_Å": {"Cu1–I2": 2.45}, "bader_charge_e": -0.76, "bader_charges_e": {"Cu1": -0.41, "I2": -0.35}, "work_function_eV": {"the_layer_alone": 4.26, "with_it": 4.67}, "wavenumbers_cm-1": "53 64 77 95 103 257", "to_the_nearest_spectators_Å": ["I2–H(l) 2.91", "I2–H(l) 3.08", "I2–H(l) 3.18"], "structure_Å": "Cu1 0.00 0.00 0.68; I2 -0.56 0.06 3.06; Cu(s) 0.08 -0.04 -1.68; Al(s) 1.04 2.03 -0.59; Al(s) 2.20 -0.89 -0.58; Al(s) -2.15 0.68 -0.66; Al(s) -0.68 -2.14 -0.61; H(l) -1.56 2.34 1.56; H(l) -3.55 -0.59 3.48; H(l) -3.34 1.07 1.89"}, "notes_on_the_results": {"doubts": ["CuI*, with the layer, moves an atom of the slab by about 0.92 Å, so it doesn't simply lie on the face as that was cut."]}, "run_times": ["a search for a fragment's layers with the learned potential PET-MAD (200 atoms): 8,650 s on 16 vCPUs (AMD EPYC).", "anneals by molecular dynamics, and relaxations with a learned potential, and not DFT (151 atoms): 154 s on one shared H100.", "relaxations with a learned potential, and not DFT, 2 runs (151 to 153 atoms): 1 to 2 s each on one shared H100.", "rev-vdW-DF2 relaxation of a slab in our DFT code, 5 runs (151 atoms): 136 to 869 s each on 16 vCPUs (AMD EPYC, Intel Xeon).", "rev-vdW-DF2 single point on a slab in our DFT code, with a search for lower electronic states, 6 runs (151 to 153 atoms): 60 to 694 s each on 16 vCPUs (AMD EPYC, Intel Xeon).", "a search for a fragment's poses with the learned potential PET-MAD (90 atoms): 258 s on 16 vCPUs (AMD EPYC).", "a search for a fragment's poses among spectators with the learned potential PET-MAD (153 atoms): 3,434 s on 16 vCPUs (AMD EPYC).", "rev-vdW-DF2 relaxation of a slab in our DFT code, 5 runs (153 atoms): 193 to 438 s each on 32 vCPUs (AMD EPYC, Intel Xeon).", "r²SCAN+rVV10 single point on a slab in our DFT code, with a search for lower electronic states, 4 runs (151 to 153 atoms): 179 to 263 s each on 16 vCPUs (AMD EPYC).", "optB88-vdW single point on a slab in our DFT code, with a search for lower electronic states, 4 runs (151 to 153 atoms): 49 to 133 s each on 16 vCPUs (AMD EPYC, Intel Xeon).", "RPBE single point on a slab in our DFT code, with a search for lower electronic states, 4 runs (151 to 153 atoms): 45 to 205 s each on 16 vCPUs (AMD EPYC, Intel Xeon).", "rev-vdW-DF2 force constants of an adsorbate by finite differences in our DFT code (153 atoms): 257 s on 16 vCPUs (AMD EPYC).", "rev-vdW-DF2 relaxation with a molecule's height held in our DFT code, with the learned potential PET-MAD choosing the steps (153 atoms): 120 s on 32 vCPUs (AMD EPYC)."]}